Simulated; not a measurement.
{"reaction": "Ta(OEt)5 + H2S → Ta(OEt)4(SH) + EtOH", "what": "Exchange of OEt in pentaethoxotantalum with H2S, in the gas", "ligands": {"OEt": "ethoxo", "SH": "sulfanyl"}, "about": "Each species is calculated as one uncharged molecule in vacuum, in its lowest form found, whatever its form in a real solid, liquid or vapour. Molecules are chosen to fill series, and some have never been made.", "series": ["Exchange of X in TaX5 with H2S, in the gas", "Exchange of OEt in Ta(OEt)5 with a co-reactant, in the gas"], "method": {"program": "The DFT code, in Gaussian basis sets, with all electrons and scalar relativity (X2C).", "structures": "Shapes, conformers and spins were searched with the learned potential OrbMol-v2. The lowest few of each spin were then relaxed in PBE0-D3(BJ), which also gave the harmonic vibrations. That used x2c-TZVPPall on C and H, and the energies' basis on other atoms.", "energies": "Single points on those structures, each with a search for lower electronic states, in x2c-TZVPPall (quadruple zeta from K on) with added diffuse functions, and with no counterpoise correction. Open shells are unrestricted, and so is a singlet where that lowers it. Each species has the spin that is lowest in ωB97M-V, which is the main method. ωB97M(2) is a double hybrid.", "CCSD(T)": "On restricted Hartree–Fock orbitals, in x2c-TZVPPall, plus MP2's change on going to x2c-QZVPPall with added diffuse functions. Hf to Hg instead have cc-pwCVTZ-PP and cc-pwCVQZ-PP, with core potentials. The valence is correlated, with any shells just under it, and the rest is frozen. It isn't extrapolated to a complete basis.", "thermal_terms": "An ideal gas at 1 bar, of rigid rotors with PBE0-D3(BJ)'s unscaled harmonic vibrations. The entropy of modes under about 100 cm⁻¹ is damped by Grimme's formula. Only one conformer counts, so entropies and free energies of floppy molecules are rough. All the methods share these terms, and the spin–orbit shift.", "charges_and_bond_orders": "Intrinsic charges and spin populations come from the DFT code's own form of intrinsic atomic orbitals, and bond orders are Wiberg–Mayer indices in similar orbitals.", "spin_orbit_coupling": "Its shift is that of self-consistent two-component PBE0, in a triple-zeta basis with spin–orbit core potentials on heavy atoms. A light degenerate radical has its first-order lowering instead, and a free F, Cl or Br atom has its hydride's shift plus that lowering (an atom's from the DFT code's built-in PBE atom)."}, "check_against_measurements": "This reaction counts as unchecked, as the check had too few cases like it. On 30 measured exchange enthalpies (nearly all the mean, per ligand, of replacing all of a centre's halides, methyls or hydrides with HF or water), ωB97M-V is off by a mean of 5 kJ/mol (11%), and passes the marks that were set beforehand.", "check_of_the_search": "Of 139 random reactions that were searched again, with 2.5 times the effort and other random starts, 0 of 263 species and 2 of 32 saddles came out over 4 kJ/mol lower. The largest fall in a barrier was 41 kJ/mol (13%). The reaction enthalpies moved by a mean of 0.1 kJ/mol (0.04%). That leaves out 1 whose repeat hadn't ended.", "products_less_reactants": {"enthalpy_at_298_K_kJ_per_mol": {"ωB97M-V": 24.0, "PBE0-D3(BJ)": 12.6, "r²SCAN-D4": 20.9, "ωB97M(2)": 21.5, "CCSD(T)": 24.6}, "agreement": "The 5 values agree on its sign. They span 12 kJ/mol, or 50% of ωB97M-V's.", "its_parts_kJ_per_mol": {"ωB97M-V electronic energy": 14.6, "spin–orbit shift": -0.2, "PBE0-D3(BJ) zero-point energy": 12.6, "heating to 298 K": -3.1}, "PBE0-D3(BJ)_entropy_at_298_K_J_per_mol_K": 18, "ωB97M-V_Gibbs_energy_at_1_bar_kJ_per_mol": {"298 K": 19, "500 K": 13, "700 K": 7}, "D3(BJ)_dispersion's_part_of_PBE0's_value_kJ_per_mol": 1.3}, "barrier": {"path": "One step, in the reactant's spin, in which one molecule of the co-reactant binds to the centre, and passes a hydrogen to the leaving ligand's donor atom. No other mechanism was searched, and one may be faster. Any complex of the two reactants isn't calculated here. Where a Lewis acid meets a base such as NH3 or H2O, the barrier from their complex can be higher by 100 kJ/mol or more.", "search": "It's the lowest found in 48 tries with the learned potential OrbMol-v2, refined in PBE0-D3(BJ). Only the potential's own saddle, which lies close by, was followed downhill to both sides.", "check_against_measurements": "This kind of step is unchecked, as the check had no such case. A check on 9 measured activation energies (of β-hydride elimination from alkyls of B, Al and Ga, and of the decay of SiH4, Si2H6 and GeH4) missed its marks, as only 5 gave a saddle in PBE0. With ωB97M-V added for such saddles, 9 of the same cases give one, and ωB97M-V is off by a mean of 10 kJ/mol (6.3%), and most on Si2H6, whose saddle lies under its products. Its changes between like molecules are 83% off, and too few are clear for a verdict.", "notes": ["In enthalpy the saddle lies below the separate products, so parting those takes more than this barrier."], "from_the_separate_reactants_to_the_saddle_without_tunnelling": {"enthalpy_at_298_K_kJ_per_mol": {"ωB97M-V": 13.5, "PBE0-D3(BJ)": 2.0, "r²SCAN-D4": 1.6, "ωB97M(2)": 12.0}, "agreement": "The 4 values leave its sign open, as at least one is within 4 kJ/mol of zero. They span 12 kJ/mol, or 88% of ωB97M-V's.", "its_parts_kJ_per_mol": {"ωB97M-V electronic energy": 15.6, "spin–orbit shift": 0.3, "PBE0-D3(BJ) zero-point energy": 1.5, "heating to 298 K": -3.9}, "PBE0-D3(BJ)_entropy_at_298_K_J_per_mol_K": -165, "ωB97M-V_Gibbs_energy_at_1_bar_kJ_per_mol": {"298 K": 63, "500 K": 97, "700 K": 130}, "D3(BJ)_dispersion's_part_of_PBE0's_value_kJ_per_mol": -23.5}, "saddle_in_PBE0-D3(BJ)": {"imaginary_wavenumber_cm⁻¹": 621, "breaking": [{"bond": "S–H", "length_Å": 1.511, "order": 0.64}, {"bond": "Ta–O", "length_Å": 2.075, "order": 0.53}], "forming": [{"bond": "O–H", "length_Å": 1.385, "order": 0.27}, {"bond": "Ta–S", "length_Å": 2.859, "order": 0.28}], "moving_hydrogen's_intrinsic_charge_e": 0.21, "centre's_intrinsic_charge_e": 1.77, "atoms_Å": "Ta 0.000 0.000 0.000; C -3.303 -1.884 -1.729; C -1.876 -2.149 -1.303; O -1.143 -0.966 -1.198; H -3.853 -2.823 -1.826; H -3.818 -1.261 -0.995; H -3.327 -1.372 -2.693; H -1.862 -2.680 -0.343; H -1.382 -2.798 -2.036; C 0.726 -1.751 3.377; C 0.212 -2.370 2.097; O 0.421 -1.528 1.002; H 0.207 -0.815 3.585; H 1.793 -1.537 3.299; H 0.568 -2.433 4.215; H -0.860 -2.581 2.183; H 0.721 -3.318 1.898; C 0.406 2.344 3.476; C 0.417 2.448 1.967; O 0.573 1.201 1.371; H -0.430 1.734 3.824; H 1.328 1.886 3.837; H 0.312 3.335 3.926; H 1.243 3.096 1.647; H -0.507 2.914 1.601; C 3.031 1.941 -0.695; C 2.719 0.676 -1.460; O 1.449 0.166 -1.163; H 2.290 2.713 -0.912; H 3.028 1.756 0.379; H 4.015 2.316 -0.983; H 2.754 0.862 -2.539; H 3.459 -0.100 -1.239; C -0.824 2.085 -2.898; C -1.809 1.870 -1.774; O -1.154 1.638 -0.543; H -1.354 2.322 -3.823; H -0.151 2.913 -2.667; H -0.227 1.188 -3.066; H -2.463 1.023 -2.008; H -2.438 2.757 -1.648; S -2.490 0.103 1.402; H -2.037 1.140 0.401; H -2.084 0.819 2.461"}}, "rates": {"method": "Transition-state theory for this one path, with no tunnelling or recrossing, for a free precursor molecule in 100 Pa of the co-reactant. It's capped where the step or its reverse would outrun the collisions of hard spheres 5 Å across. Where the two bind by over about 90 kJ/mol, most of the precursor can be held as their complex, and reacts more slowly than this. It's the forward rate alone, in the high-pressure limit, so a small molecule at a reactor's pressure can be far slower, and a surface far faster. The rates aren't checked against measurements, and an error of 10 kJ/mol changes one 8-fold at 300 °C. The methods share their entropies, whose error can be tenfold too, and isn't in the spread.", "200 °C": {"log10_of_the_rate_per_s": {"ωB97M-V": -0.2, "PBE0-D3(BJ)": 1.1, "r²SCAN-D4": 1.1, "ωB97M(2)": 0.0}, "spread_across_methods_in_powers_of_ten": 1.3, "in_ωB97M-V": {"set_by": "the saddle", "ΔH_kJ_per_mol": 14, "log10_of_the_prefactor_of_exp(−ΔH/RT)_per_s": 1.4}}, "300 °C": {"log10_of_the_rate_per_s": {"ωB97M-V": 0.2, "PBE0-D3(BJ)": 1.2, "r²SCAN-D4": 1.2, "ωB97M(2)": 0.3}, "spread_across_methods_in_powers_of_ten": 1.1, "in_ωB97M-V": {"set_by": "the saddle", "ΔH_kJ_per_mol": 15, "log10_of_the_prefactor_of_exp(−ΔH/RT)_per_s": 1.5}}, "400 °C": {"log10_of_the_rate_per_s": {"ωB97M-V": 0.4, "PBE0-D3(BJ)": 1.3, "r²SCAN-D4": 1.3, "ωB97M(2)": 0.5}, "spread_across_methods_in_powers_of_ten": 0.9, "in_ωB97M-V": {"set_by": "the saddle", "ΔH_kJ_per_mol": 16, "log10_of_the_prefactor_of_exp(−ΔH/RT)_per_s": 1.7}}}, "species": [{"species": "Ta(OEt)5", "name": "pentaethoxotantalum", "formula": "C10H25O5Ta", "spin": "singlet", "starts_relaxed": {"by the learned potential": 56, "by DFT, until clearly higher": 2}, "in_PBE0-D3(BJ)": {"bonds_to_the_centre": [{"ligand": "OEt", "count": 4, "distances_Å": {"Ta–O": 1.912}, "bond_order": 0.9, "relaxed_force_constant_N_per_m": 333, "ligand's_intrinsic_charge_e": -0.38}, {"ligand": "OEt", "count": 1, "distances_Å": {"Ta–O": 1.892}, "bond_order": 0.94, "relaxed_force_constant_N_per_m": 379, "ligand's_intrinsic_charge_e": -0.35}], "angles_degrees": {"O–Ta–O": [86, 87, 90, 91, 92, 95, 119, 122, 173]}, "centre's_charge_e": {"intrinsic": 1.83, "Bader": 3.01}, "dipole_moment_D": 1.16, "highest_filled_level_eV": -7.57, "orbital_gap_eV": 7.32, "zero_point_energy_kJ_per_mol": 924.0, "entropy_at_298_K_J_per_mol_K": 685, "strongest_harmonic_infrared_bands_[cm⁻¹,km/mol]": [[570, 363], [1106, 243], [1143, 671], [1175, 997], [3126, 249]], "atoms_Å": "Ta 0.000 0.000 0.000; C -3.461 -1.423 0.446; C -2.456 -1.678 -0.654; O -1.619 -0.565 -0.845; H -4.126 -2.281 0.567; H -2.953 -1.248 1.397; H -4.068 -0.545 0.217; H -1.851 -2.560 -0.418; H -2.972 -1.873 -1.600; C 1.082 -3.160 2.527; C -0.114 -2.308 2.164; O 0.096 -1.640 0.961; H 1.972 -2.538 2.639; H 1.277 -3.900 1.750; H 0.904 -3.684 3.469; H -0.306 -1.566 2.950; H -1.010 -2.937 2.079; C -1.713 2.417 2.397; C -0.246 2.201 2.104; O -0.003 0.878 1.699; H -2.312 2.247 1.500; H -2.056 1.730 3.172; H -1.891 3.440 2.739; H 0.352 2.391 3.002; H 0.091 2.895 1.326; C 1.859 -0.206 -3.310; C 2.291 0.387 -1.990; O 1.639 -0.241 -0.913; H 2.072 -1.276 -3.341; H 0.786 -0.065 -3.459; H 2.386 0.276 -4.136; H 3.368 0.259 -1.846; H 2.071 1.461 -1.967; C -0.738 3.084 -2.757; C -1.263 2.503 -1.462; O -0.311 1.687 -0.857; H -1.489 3.729 -3.219; H 0.160 3.677 -2.576; H -0.489 2.288 -3.460; H -2.167 1.909 -1.651; H -1.538 3.313 -0.775"}}, {"species": "H2S", "name": "hydrogen sulfide", "formula": "H2S", "smiles": "S", "spin": "singlet"}, {"species": "Ta(OEt)4(SH)", "name": "tetraethoxo(sulfanyl)tantalum", "formula": "C8H21O4STa", "spin": "singlet", "starts_relaxed": {"by the learned potential": 52, "by DFT, until clearly higher": 3}, "in_PBE0-D3(BJ)": {"bonds_to_the_centre": [{"ligand": "OEt", "count": 4, "distances_Å": {"Ta–O": 1.888}, "bond_order": 0.95, "relaxed_force_constant_N_per_m": 374, "ligand's_intrinsic_charge_e": -0.33}, {"ligand": "SH", "count": 1, "distances_Å": {"Ta–S": 2.438}, "bond_order": 0.88, "relaxed_force_constant_N_per_m": 174, "ligand's_intrinsic_charge_e": -0.38}], "angles_degrees": {"O–Ta–O": [93, 95, 116, 168], "O–Ta–S": [81, 87, 122, 123]}, "centre's_charge_e": {"intrinsic": 1.68, "Bader": 2.88}, "dipole_moment_D": 1.38, "highest_filled_level_eV": -6.97, "orbital_gap_eV": 6.51, "zero_point_energy_kJ_per_mol": 766.0, "entropy_at_298_K_J_per_mol_K": 638, "strongest_harmonic_infrared_bands_[cm⁻¹,km/mol]": [[578, 198], [1106, 187], [1140, 443], [1174, 263], [1184, 627]], "atoms_Å": "Ta 0.000 0.000 0.000; C -3.808 -0.637 -0.581; C -2.854 0.449 -1.020; O -1.793 0.581 -0.107; H -4.642 -0.716 -1.282; H -4.208 -0.419 0.410; H -3.299 -1.601 -0.542; H -2.452 0.228 -2.015; H -3.369 1.413 -1.073; C -1.267 -0.303 3.642; C 0.104 0.156 3.198; O 0.132 0.436 1.837; H -1.549 -1.219 3.121; H -1.275 -0.498 4.717; H -2.013 0.461 3.420; H 0.857 -0.612 3.427; H 0.403 1.058 3.742; C 3.391 1.524 0.670; C 2.114 2.184 0.204; O 1.300 1.272 -0.499; H 4.026 2.249 1.183; H 3.945 1.116 -0.177; H 3.169 0.709 1.361; H 2.334 3.015 -0.473; H 1.558 2.583 1.059; C -1.180 -2.724 -2.670; C 0.082 -1.896 -2.579; O -0.067 -0.820 -1.702; H -1.038 -3.552 -3.368; H -2.018 -2.119 -3.021; H -1.433 -3.139 -1.693; H 0.351 -1.495 -3.562; H 0.918 -2.518 -2.238; S 0.610 -2.272 0.638; H 0.830 -2.104 1.950"}}, {"species": "EtOH", "name": "ethanol", "formula": "C2H6O", "smiles": "CCO", "spin": "singlet"}], "run_times": ["search over shapes, conformers and spins, with the learned potential OrbMol-v2, 4 runs (3 to 41 atoms): 17 to 903 s each on 4 vCPUs (AMD EPYC).", "PBE0-D3(BJ) relaxations and vibrations, in the DFT code, 2 runs (35 to 41 atoms): 757 to 1,052 s each on 16 vCPUs (AMD EPYC).", "single points in four functionals, with PBE0's charges and bond orders, in the DFT code, 3 runs (35 to 44 atoms): 231 to 511 s each on 16 vCPUs (AMD EPYC).", "PBE0-D3(BJ) relaxations and vibrations, in the DFT code, 2 runs (3 to 9 atoms): 8 to 13 s each on 4 vCPUs (AMD EPYC).", "single points in four functionals, with PBE0's charges and bond orders, in the DFT code, 2 runs (3 to 9 atoms): 10 to 28 s each on 4 vCPUs (AMD EPYC).", "PBE0 single points without and with spin–orbit coupling, in the DFT code, 3 runs (35 to 44 atoms): 17 to 52 s each on 16 vCPUs (AMD EPYC).", "CCSD(T) in a triple-zeta basis, and MP2 in a quadruple-zeta one, in the DFT code (41 atoms): 208 s on one H200.", "PBE0 single points without and with spin–orbit coupling, in the DFT code, 2 runs (3 to 9 atoms): 3 to 4 s each on 4 vCPUs (AMD EPYC).", "CCSD(T) in a triple-zeta basis, and MP2 in a quadruple-zeta one, in the DFT code (3 atoms): 7 s on 4 vCPUs (AMD EPYC).", "CCSD(T) in a triple-zeta basis, and MP2 in a quadruple-zeta one, in the DFT code (35 atoms): 131 s on one H100.", "CCSD(T) in a triple-zeta basis, and MP2 in a quadruple-zeta one, in the DFT code (9 atoms): 7 s on 8 vCPUs (AMD EPYC).", "search for the saddle point, with the learned potential OrbMol-v2 (44 atoms): 2,855 s on 4 vCPUs (AMD EPYC).", "PBE0-D3(BJ) saddle search and vibrations, in the DFT code (44 atoms): 3,856 s on 16 vCPUs (AMD EPYC)."]}